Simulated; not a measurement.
{"formula": "Sr7Hf(BO3)6", "space_group": "R-3", "property": "point defect", "of": {"defect": "B vacancy"}, "method": {"name": "r²SCAN supercell at one k-point, searched from several starting structures in PBEsol, corrected for its size, and set against HSE06's band edges", "program": "VASP 6.6.1, with our DFT code for the band edges and the permittivity, and pydefect 0.10.1 for the correction"}, "notes": ["Charges from +3 to −3 were calculated, in a supercell of 64 atoms whose images lie 9.6 Å apart. There, at one mean-value k-point, away from Γ, VASP relaxed 44 defect structures with PBEsol, and then, with r²SCAN, the best at each charge that the defect held. A relaxation stops, often at its first step in the second functional, once it is predicted to gain under 4 meV more in the first or 8 meV in the second, and that gain is counted. One that runs out of steps may have up to 50 meV left. The size correction (after Kumagai and Oba) uses a static permittivity of 10.5 to 11.1 by axis.", "The remaining notes are on the crystal's structure and ground state.", "The gap in r²SCAN is typically 20 to 30% too narrow, by our tests."], "caution": "Some of these results are doubtful; see the notes after them.", "values": {"host_band_gap_eV": 6.12, "stable_charges": [2, 1, 0, -1, -3], "further_charges_may_be_stable": true, "transition_levels": [{"charges": "+2/+1", "above_valence_band_eV": 0.61, "below_conduction_band_eV": 5.51}, {"charges": "+1/0", "above_valence_band_eV": 1.5, "below_conduction_band_eV": 4.63}, {"charges": "0/-1", "above_valence_band_eV": 2.37, "below_conduction_band_eV": 3.76}, {"charges": "-1/-3", "above_valence_band_eV": 3.18, "below_conduction_band_eV": 2.95}], "formation_energy_with_fermi_level_at_valence_band_top_eV": {"+2": 1.19, "+1": 1.8, "0": 3.29, "-1": 5.66, "-2": 8.94, "-3": 12.02}, "formation_energy_with_fermi_level_in_mid_gap_eV": 2.6, "growth_for_these_energies": {"favours_the_defect": "most", "chemical_potentials_from_elements_at_0_K_eV": {"B": -5.25}, "in_equilibrium_with": ["O₂ gas at 1000 K and 1 bar", "solid Sr₃(BO₃)₂ from the Materials Project", "solid SrHfO₃ from the Materials Project"]}, "opposite_growth": {"chemical_potentials_from_elements_at_0_K_eV": {"B": -0.2}, "in_equilibrium_with": ["solid SrHf(BO₃)₂ from OQMD", "solid SrB₆ from the Materials Project", "solid SrB₂O₄ from the Materials Project"], "adds_to_formation_energy_eV": 5.05}, "unpaired_electrons": {"+2": 1, "+1": 0, "0": 1, "-1": 0, "-3": 0}, "capture_of_a_carrier": {"charge_before": -3, "captures": "hole", "zero_phonon_line_eV": 3.08, "relaxation_energy_eV": 1.19, "mean_phonon_energy_meV": 36, "huang_rhys_factor": 32.9, "classical_barrier_to_nonradiative_capture_eV": 0.75, "emission_peak_if_radiative_eV": 1.89, "emission_width_at_300_K_eV": 0.63}}, "structure": {"cell": {"a": 12.497, "c": 9.413}, "sites": [["Sr", "3a", 0, 0, 0], ["Sr", "18f", 0.0406, 0.4628, 0.316], ["Hf", "3b", 0, 0, 0.5], ["B", "18f", 0.0553, 0.1988, 0.2429], ["O", "18f", 0.0067, 0.7428, 0.7992], ["O", "18f", 0.0399, 0.1561, 0.3844], ["O", "18f", 0.0475, 0.8669, 0.1581]], "relaxed_in": "r²SCAN", "starting_structure": "a calculated one from the Materials Cloud three-dimensional crystals database, as copied in the data set Massive Atomic Diversity"}, "ground_state": {"method": "r²SCAN", "program": "our DFT code", "energy_above_hull_meV_per_atom": 0, "magnetic_order": "none"}, "notes_on_the_results": {"notes": ["Aligned by the mean electrostatic potential, HSE06's valence-band top lies 0.83 eV below r²SCAN's, and its conduction-band bottom 0.30 eV above r²SCAN's, whose gap is 4.99 eV with the supercell's settings. These values leave out spin–orbit coupling, which hardly changes the ground state's gap. Unless it is said below, a deep level stays put while those edges move, so its depth changes by that edge's shift.", "The level (−1/−3) takes more than one electron at once, but there the charge −2 lies 0.10 eV higher, so near that a negative U isn't shown.", "At a charge of −3, one O atom nearby moves 1.0 Å away from the site, and then has 4 Sr at 2.32 to 2.40 Å, 1 B at 2.70 Å and 1 O at 2.82 Å, while 2 other O atoms move 0.5 Å. At a charge of −1, its 3 nearest O (at first 1.36 to 1.41 Å away) move by up to 0.4 Å outwards and 0.3 Å inwards, and two O have formed a bond of 1.51 Å. At a charge of 0, with one unpaired electron and 95% of the atoms' spin on two O, its 3 nearest O (at first 1.36 to 1.41 Å away) move by up to 0.2 Å outwards and 0.3 Å inwards, and two O have formed a bond of 1.34 Å. At a charge of +1, one O atom nearby moves 1.0 Å towards the site, and then has 2 O at 1.44 to 1.48 Å, while one other O atom moves 0.6 Å. At a charge of +2, with one unpaired electron and 86% of the atoms' spin on three O, one O atom nearby moves 1.1 Å, into the empty site, and then has 2 O at 1.35 to 1.39 Å, while one other O atom moves 0.7 Å.", "At a charge of −3 the defect can capture a hole from the valence-band top, which frees 3.08 eV. The atoms then move, by 5.2 amu^½ Å in mass-weighted distance, and give 1.19 eV to phonons, so the emission peaks at 1.89 eV. Of that relaxation, 0.51 eV is the correction for the cell's size, mostly for the ions' polarisation beyond it. The motion and its forces are only those within the cell. By the forces that set off that motion, the phonons' mean energy is 36 meV, and so the Huang–Rhys factor is 33. That makes the band 0.49 eV wide at half its height in the cold, and 0.63 eV at 300 K. The two states' parabolas cross 0.75 eV up, which is the classical barrier to capture without light. Any error in HSE06's gap passes into these energies. This capture is at the level (−2/−3), 3.08 eV above the valence-band top and 3.05 eV below the conduction-band bottom. That isn't among the levels above, since the state at a charge of −2 misses being stable by 0.10 eV where it comes nearest. In that state, with one unpaired electron and 82% of the atoms' spin on one O, its 3 nearest O (at first 1.36 to 1.41 Å away) move by 0.2 to 0.9 Å outwards. Stiff modes rule the phonons' mean energy, so the Huang–Rhys factor is a lower bound. The hole is taken from its band's edge, though by this method it first traps itself in this crystal, by 1.04 eV, which would lower the zero-phonon line by as much. In our tests in GaN, this method's emission peaks were 0.15 to 0.9 eV too low.", "At a charge of +3 and −1 at least one starting structure didn't settle, or rearranged the whole cell, and is left out. At a charge of −1 or above, the vacancy's holes can bond the anions around it in many ways. So further starting structures brought those anions together, or moved one towards the empty site. The most promising new structures, if any, were also relaxed in r²SCAN, and count where it finds them clearly lower. A still lower one isn't ruled out.", "With the Fermi level at the valence-band top, the formation energy is 2.71 eV at a charge of +3. By these runs that charge is never stable, and in a larger cell the defect may not keep it.", "O₂ is taken as no richer than at 1000 K and 1 bar, and all else is at 0 K. With the Fermi level less than 2.12 eV below the conduction-band bottom its energy is below zero, so it would form until it had pushed the Fermi level back.", "The size correction reaches 1.9 eV, so the energy at a charge of −3 is less sure. The level (+2/+1) lies inside r²SCAN's own valence band, and would leave the gap if it moved with that edge to HSE06's. By this method, the last hole at a charge of +2 is bound hardly more deeply, if at all, than one that traps itself in the perfect crystal, which gains 1.04 eV with its self-interaction avoided. So it may belong or pass to the host, and that charge may not be stable. Only the nearest neighbours are listed, so longer bonds may be left out. HSE06 often makes so wide a gap too narrow, by a few tenths of an eV or, in the widest, by over 2 eV, so levels may lie further from one edge or both than is given, and one just inside the true gap may be missed. The edges' error also passes into the formation energies of charged states, and of those with a shallow or localised carrier."], "on_the_method": {"known_error": "This sort of defect wasn't checked systematically, but donors' levels deeper than 0.1 eV were 0.4 eV from measured ones on average, and anion vacancies' 0.6 eV; formation energies were 0.5 eV off for Schottky and Frenkel pairs, nearly all in halides, and a like calculation of neutral oxygen vacancies was 0.8 eV off."}}, "run_times": {"this_property": ["Our DFT code, HSE06 single point with band energies (32 atoms, 3×3×3 k-mesh, bands at 1 k-point): 1.9 min on 16 vCPUs (AMD EPYC).", "Our DFT code, r²SCAN single point with band energies (32 atoms, 54 k-points, bands at 4 k-points): 10 s on 16 vCPUs (AMD EPYC).", "Our DFT code, r²SCAN DFPT Γ-point phonons, permittivity and Born charges with their ground state (32 atoms, 3×3×3 k-mesh, further k-points of its own for the field's response): 76 s on 16 vCPUs (AMD EPYC).", "pydefect, finite-size charge corrections, 47 runs: 2 to 3 s each on 4 vCPUs (AMD EPYC), summing to 1.8 min.", "Its runs, timed or not, include those on the perfect crystal, and any on an element, but not those behind its hull of competing phases."]}}